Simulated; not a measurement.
{"formula": "EuSO4", "space_group": "Pnma", "property": "dielectric response", "method": {"name": "r²SCAN finite displacements for the vibrations and the Born charges, by forces and Berry phases, and HSE06 perturbation theory for the electronic permittivity, at 0 K, in its magnetic order", "program": "dft", "known_error": "In our tests of this method on magnetic insulators in which HSE06 gave a value, most of them with a U, the electronic permittivity was typically 5% from the measured one (12 crystals, whose mean errors reached 10%), and the static one typically 7% (15, many measured at room temperature, whose mean errors reached 21%)."}, "notes": ["Perturbation theory here doesn't take r²SCAN with spin, so the electronic permittivity is HSE06's, on the same structure. In our tests HSE06's electronic permittivity was 5% below the measured one in MnO, but 20 and 51% above it in two compounds of Eu.", "The indices and the reflectance, at normal incidence, hold well below the gap and above the vibrations, and the polarisability is by Clausius and Mossotti's relation. A single permittivity is a mean over directions, and the single index and the reflectance follow from the mean electronic permittivity. The principal indices are listed lowest first, and the birefringence is their spread.", "Tensors have x along a and y in the plane of a and b, and a Born tensor is that of the atom at its site's listed position, with a row for each direction of the field. An element's sites are numbered in the structure's order.", "The listed frequencies are harmonic, at Γ and transverse, with each degenerate set given once, and a negative one is imaginary. Stability away from Γ wasn't calculated.", "The remaining notes are on the crystal's structure and ground state.", "r²SCAN can make the volume of a compound of divalent Eu 5% too small.", "Going by its formulas, the lowest mixture of competing phases holds more trivalent Eu than the crystal does. r²SCAN binds that ion too weakly, and so puts the crystal too low against that mixture, by up to about 100 meV per atom.", "r²SCAN puts europium's filled 4f states too high, so the real gap may be much wider than r²SCAN's.", "r²SCAN can choose the wrong magnetic order, or give one to a crystal that really has none."], "caution": "Some of these results are doubtful; see the notes after them.", "structure": {"cell": {"a": 8.35, "b": 5.353, "c": 6.881}, "sites": [["Eu", "4c", 0.184, 0.25, 0.1569], ["S", "4c", 0.0632, 0.25, 0.6842], ["O", "4c", 0.1961, 0.25, 0.5424], ["O", "4c", 0.406, 0.25, 0.9099], ["O", "8d", 0.0783, 0.0248, 0.8107]], "relaxed_in": "r²SCAN", "starting_structure": "a calculated one from the Materials Project"}, "values": {"static_permittivity": null, "electronic_permittivity": 2.86, "ionic_permittivity": null, "refractive_index": 1.69, "principal_refractive_indices": [1.685, 1.688, 1.702], "birefringence": 0.017, "reflectance_below_the_gap": 0.066, "electronic_polarisability_Å3_per_formula_unit": 7.03, "static_permittivity_tensor": null, "electronic_permittivity_tensor": [[2.9, 0, 0], [0, 2.84, 0], [0, 0, 2.85]], "born_charges_e": [{"site": "Eu", "mean": 2.75, "tensor": [[2.85, 0, -0.22], [0, 2.65, 0], [-0.19, 0, 2.74]]}, {"site": "S", "mean": 3.63, "tensor": [[3.62, 0, 0.15], [0, 3.71, 0], [0, 0, 3.55]]}, {"site": "O1", "mean": -1.56, "tensor": [[-1.63, 0, 0.55], [0, -1.25, 0], [0.58, 0, -1.79]]}, {"site": "O2", "mean": -1.55, "tensor": [[-2.21, 0, 0.66], [0, -1.07, 0], [0.64, 0, -1.37]]}, {"site": "O3", "mean": -1.63, "tensor": [[-1.32, 0.03, -0.09], [0.02, -2.02, 0.5], [-0.02, 0.49, -1.57]]}], "infrared_active_frequencies_cm-1": [34, 84, 103, 111, 117, 142, 144, 166, 178, 212, 217, 447, 457, 467, 588, 595, 599, 623, 643, 980, 984, 1054, 1099, 1119, 1173, 1236], "permittivity_that_each_adds": null, "other_optical_frequencies_cm-1": [-18, 44, 48, 68, 77, 81, 90, 107, 117, 118, 138, 142, 145, 149, 153, 175, 175, 177, 178, 192, 195, 198, 439, 442, 449, 450, 467, 585, 603, 606, 607, 612, 626, 643, 985, 990, 1056, 1075, 1082, 1101, 1144, 1156, 1181], "highest_polar_longitudinal_frequency_cm-1": 1258}, "measured": ["Measured: refractive index 1.666 (BaSO4 type, single crystal, at 589 nm, least principal value).", "Measured: refractive index 1.67 (BaSO4 type, single crystal, at 589 nm, greatest principal value)."], "ground_state": {"method": "r²SCAN", "program": "dft", "energy_above_hull_meV_per_atom": 0, "magnetic_order": "ferromagnetic", "kind_of_order_is_decided_in_this_method": false}, "notes_on_the_results": {"notes": ["The static permittivity is too unsure to count as a result. It rests on a polar vibration so soft, at 34 cm⁻¹, that a small error in the forces would change it by more than a fifth. As calculated, the static permittivity would be 8.56 along a, 52.4 along b and 9.36 along c, with a mean of 23.5.", "The lowest optical vibration's kinetic energy is 72% Eu and 28% O, and the highest one's 56% O and 44% S.", "By site, the lowest vibration's kinetic energy is 72% Eu, 13% O2 and 11% O3.", "The lowest vibration at Γ, at 18i cm⁻¹, is too near zero to tell whether the crystal would distort.", "The structure's symmetry forbids piezoelectricity.", "For comparison, the crystal was relaxed again and calculated wholly in PBEsol, with a U of 8.8 eV on Eu. Its volume there is 0.2% smaller. Its gap on the k-mesh is then 5.12 eV. That gives a mean electronic permittivity of 3.07 and no firm static one, with the lowest vibration at 31i cm⁻¹. That relaxation, and any run in PBEsol with phonons or Berry phases, count in this record's times, but not in its values.", "The remaining notes are on the crystal's structure and ground state.", "The magnetic order is undecided, since the lowest states are too close to rank with confidence.", "The gap depends on the order: in r²SCAN and on the same k-points, another state, with a net moment of 3.5 μB per formula unit, has a gap that is 0.09 eV wider."]}, "run_times": {"this_property": ["r²SCAN finite-difference Γ-point phonons with their ground state (24 atoms, 48 k-points, spin-polarised): 5.5 min on 16 vCPUs (AMD EPYC).", "r²SCAN single point with Berry-phase polarisation, 23 runs (24 atoms, 120 k-points, spin-polarised): 18 to 60 s each on 16 vCPUs (AMD EPYC), summing to 17 min.", "HSE06 single point (24 atoms, 16 k-points, spin-polarised): 44 s on 16 vCPUs (AMD EPYC).", "HSE06 DFPT permittivity and Born charges with their ground state (24 atoms, 16 k-points, further k-points of its own for the field's response, spin-polarised): 5.2 min on 32 vCPUs (AMD EPYC).", "PBEsol+U single point (24 atoms, 36 k-points, spin-polarised): 18 s on 4 vCPUs (AMD EPYC).", "PBEsol+U single point (24 atoms, 120 k-points, spin-polarised): 12 s on 16 vCPUs (AMD EPYC).", "PBEsol+U relaxation (24 atoms, 36 k-points, spin-polarised, 5 steps): 13 s on 16 vCPUs (AMD EPYC).", "PBEsol+U single point with band energies, 3 runs (24 atoms, 120 k-points, spin-polarised): from 13 s (bands at 15 k-points) to 21 s (bands at 74 k-points) on 16 vCPUs (AMD EPYC), summing to 53 s.", "PBEsol+U DFPT Γ-point phonons, permittivity and Born charges with their ground state (24 atoms, 36 k-points, further k-points of its own for the field's response, spin-polarised): 97 s on 16 vCPUs (AMD EPYC).", "Together these used 9.8 vCPU-hours."]}}